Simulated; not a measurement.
{"film": "amorphous In–Ga–Zn oxide (In:Ga:Zn = 2:2:1)", "atoms_in_a_cell": {"In": 28, "Ga": 28, "Zn": 14, "O": 98}, "method": "Plane-wave PAW calculations in our DFT code, on periodic amorphous cells of about 72 metal atoms, which a learned potential quenched and r²SCAN relaxed. The other methods are single points there, and the nuclei are at rest. DD-PBE0 has 1/ε∞ of exact exchange, and HISS is a double range-separated hybrid. DD-RSH-CAM has Thomas and Fermi's range here, counting the d shells, which isn't fitted to ε(q) as the published method's is. In the gaps that share is 0.278 and that range 1.28 Å⁻¹, while for ε∞ DD-PBE0's share is 1.11 over r²SCAN's ε∞ of the cell. The structures are from the one k-point (¼, ¼, ¼), and the levels and masses from a 2×2×2 mesh that includes Γ. Permittivities are by perturbation theory, with the field on a shifted 2×2×2 mesh. The middle of the smooth cutoff is at 540 eV, or 510 in the hybrids and 570 in TASK, and the ageing's trials were at 330.", "film's_making": "The film is modelled by 8 cubic, periodic and stoichiometric cells of 168 atoms, with no surface and no hydrogen of their own. A learned potential cooled each from a melt, at 10 K/ps from 1,900 to 700 K, at no pressure. r²SCAN relaxed the cells to zero pressure, though a cube keeps a shear stress of about 1 GPa, and aged them: it put a vacancy (neutral, and +2) or a proton at each O, or a hydride beside each metal atom, relaxed, undid that and relaxed again, and kept any form that was over 0.04 eV lower with no O–O or metal–metal bond. A wider search can still find lower ones. A sputtered or ALD film isn't made so, and its structure may differ.", "definitions": "The gap is from the highest filled level to the lowest empty one. The former is a localised tail state, so it isn't a Tauc gap. An edge's zero is the electrostatic potential within 0.5 Å of the O nuclei, less the free atom's, as a mean. It depends on the PAW datasets, so only changes between films in one method mean anything. Those aren't band offsets, since the zero moves with O's neighbours, as a core level does. The mass is the mean of three at the conduction band's minimum, with no carriers. The ions' part is harmonic and at fixed strain, and one soft mode can raise it greatly, so a film's is its cells' median. A metal atom is bonded to each O within 2.65 Å for In, 2.4 for Ga and 2.5 for Zn. The number of atoms that a state is spread over is the inverse of the sum of their shares' squares. Bragg strength is the mean of the three largest |⟨exp(ik·r)⟩|², and crystal-like atoms are counted by Steinhardt's q₆, each for the more ordered of the cations and the anions. A cell that passed 0.35 or 25% was dropped.", "known_errors": "In one cell of InGaZnO₄, Γ alone gave gaps within 0.05 eV (1.1%) of this mesh's in r²SCAN, TASK, HSE06, PBE0, DD-RSH-CAM and G₀W₀, and finer meshes raised r²SCAN's ε∞ by 0.4%. G₀W₀'s gap there, at Γ, was 21% wider from HSE06 than from r²SCAN. Before any ageing, eight cells of InGaZnO₄ that were three times as large had mean gaps at Γ 11 ± 4% narrower in r²SCAN and 7 ± 2% in HSE06 than eight of this size (with standard errors). So the gap isn't converged in size, probably since a larger cell holds a deeper tail state. In r²SCAN those cells were 1.3 ± 0.8% denser, and their mean bonds 0.1 to 0.2% longer. For ten cells drawn at random across the films, r²SCAN in VASP (at 600 eV, with its own PAW datasets) gave gaps at Γ 1.2 to 2.7% narrower than our DFT code's, and pressures of 0.8 to 1.1 GPa, which our DFT code's stiffnesses turn into 0.8 to 1.2% more volume. With harder datasets, at 750 eV and Γ alone, one of them had −0.6 GPa.", "lab_check": "Against measured films, r²SCAN's densities of InGaZnO₄, In₂O₃ and Ga₂O₃ were 2.3% off and the peaks of six bond lengths 0.9% (root mean squares), within our bars of 5 and 2%. Ten measured gaps, of eight compositions from In:Ga:Zn 1:0:1 to Ga₂O₃, were compared with the nearest of ours. On average HSE06's were 21% too narrow, which misses our bar of 15%, r²SCAN's 56%, TASK's 25% and those of G₀W₀ on r²SCAN 6%, while HISS's were 8% too wide, DD-PBE0's 9% and DD-RSH-CAM's 34%. A measured gap is an extrapolated onset, which leaves out the tail states that set these. HSE06's changes with composition were off by 18% of the measured changes (0.14 eV), within our bar of 50%. With no bar set, for InGaZnO₄ and Ga₂O₃ the root of DD-PBE0's ε∞ was 3 to 5% under the refractive index at 620 to 980 nm, and that ε∞ with the ions' part was 1 and 10% over the static permittivity. The masses and edges weren't checked.", "cell": 6, "structure_in_r²SCAN": {"cube's_side_Å": 13.0333, "positions_Å": ["In 7.110 2.647 0.384", "In 1.743 12.939 11.348", "In 8.352 7.083 10.929", "In 4.115 3.125 7.769", "In 5.665 8.132 5.233", "In 9.784 3.924 8.995", "In 12.789 6.676 9.483", "In 5.687 8.089 1.870", "In 9.810 12.999 6.842", "In 1.448 0.178 2.048", "In 8.283 9.398 7.234", "In 4.042 2.863 11.558", "In 12.503 10.044 10.909", "In 4.646 10.224 8.099", "In 11.443 4.381 12.081", "In 6.274 0.567 2.952", "In 12.340 6.224 6.078", "In 2.903 5.240 4.652", "In 8.543 5.883 1.400", "In 2.945 7.544 7.260", "In 11.424 9.739 7.873", "In 11.713 12.312 0.439", "In 5.822 0.240 6.540", "In 9.252 9.959 12.300", "In 4.122 11.242 3.808", "In 1.171 2.474 9.513", "In 6.107 6.759 8.184", "In 5.161 8.675 11.777", "Ga 1.064 10.679 3.286", "Ga 3.115 6.364 1.565", "Ga 5.950 5.535 12.097", "Ga 9.396 12.893 3.252", "Ga 10.954 4.975 3.310", "Ga 8.250 9.913 3.782", "Ga 9.503 4.232 6.081", "Ga 11.344 7.153 12.909", "Ga 6.482 4.025 9.345", "Ga 6.808 10.808 1.439", "Ga 4.531 0.067 0.449", "Ga 1.465 10.538 6.458", "Ga 10.191 1.724 11.808", "Ga 7.771 1.180 8.603", "Ga 9.654 6.718 8.184", "Ga 1.404 4.588 7.244", "Ga 1.836 4.716 12.484", "Ga 3.472 2.973 2.015", "Ga 0.214 6.925 2.916", "Ga 2.958 5.698 9.886", "Ga 12.027 2.408 6.667", "Ga 7.232 10.459 10.097", "Ga 11.381 2.108 1.945", "Ga 2.910 12.895 8.046", "Ga 5.842 4.680 2.719", "Ga 1.672 7.782 12.069", "Ga 6.535 4.817 5.835", "Ga 5.193 13.027 10.281", "Zn 0.524 3.472 3.803", "Zn 7.578 12.922 12.348", "Zn 3.422 10.235 0.776", "Zn 10.661 7.917 3.349", "Zn 10.175 12.168 10.084", "Zn 12.841 12.670 8.414", "Zn 2.795 8.388 3.719", "Zn 4.414 2.693 4.585", "Zn 8.490 3.088 3.443", "Zn 11.009 10.647 5.149", "Zn 12.810 9.376 1.136", "Zn 0.718 2.282 0.066", "Zn 12.429 0.320 4.853", "Zn 3.083 10.539 10.873", "O 5.216 4.665 4.519", "O 11.898 7.690 1.635", "O 10.899 4.925 5.184", "O 1.998 6.320 3.082", "O 11.730 11.295 9.269", "O 12.244 7.412 4.426", "O 2.317 10.315 4.796", "O 11.482 5.939 7.988", "O 4.058 6.628 8.807", "O 5.224 12.821 4.565", "O 12.198 8.626 9.428", "O 11.237 2.503 0.132", "O 7.840 0.706 6.752", "O 10.656 0.364 1.957", "O 8.833 5.190 7.483", "O 3.494 7.243 5.231", "O 9.078 10.576 10.309", "O 10.674 3.073 10.627", "O 12.651 10.203 6.204", "O 8.010 11.654 3.129", "O 11.268 10.479 12.586", "O 6.002 0.688 8.759", "O 5.696 3.778 12.503", "O 6.642 6.377 2.502", "O 6.468 5.681 10.227", "O 5.097 8.430 7.217", "O 3.401 11.891 12.609", "O 10.325 3.290 2.858", "O 3.157 4.516 6.595", "O 3.353 1.049 1.602", "O 2.666 3.247 3.715", "O 11.859 0.525 6.925", "O 0.413 3.787 11.830", "O 7.409 9.427 5.338", "O 2.430 3.340 0.537", "O 0.114 3.298 7.802", "O 9.684 5.890 9.911", "O 1.783 6.359 0.272", "O 5.065 6.921 12.847", "O 2.261 1.915 11.254", "O 7.521 3.982 1.932", "O 4.902 3.205 9.681", "O 8.136 11.345 0.287", "O 1.395 12.131 7.379", "O 0.786 12.474 3.920", "O 9.398 0.433 8.917", "O 1.667 6.930 10.426", "O 9.773 7.990 12.320", "O 10.061 9.634 3.843", "O 8.177 1.240 3.360", "O 7.919 2.925 9.243", "O 6.838 10.513 8.298", "O 1.068 6.506 7.573", "O 10.464 5.537 0.457", "O 4.946 0.998 11.812", "O 8.382 1.662 12.153", "O 4.915 9.312 3.752", "O 12.138 6.243 11.459", "O 5.335 11.880 1.985", "O 9.664 6.283 3.068", "O 4.175 4.886 1.888", "O 3.029 9.000 12.243", "O 5.446 9.755 0.529", "O 6.399 0.763 0.835", "O 10.635 13.016 11.778", "O 2.535 9.538 7.613", "O 4.702 9.812 10.117", "O 7.939 7.696 8.689", "O 12.684 5.064 2.781", "O 0.064 8.573 12.403", "O 5.967 4.575 7.614", "O 9.844 10.880 6.873", "O 1.009 8.844 2.840", "O 2.623 11.245 2.291", "O 0.309 0.676 9.914", "O 5.274 2.615 2.760", "O 12.487 2.251 4.912", "O 7.211 8.902 11.240", "O 7.701 5.915 12.569", "O 2.120 4.307 9.039", "O 3.508 12.390 9.769", "O 0.558 0.300 0.095", "O 7.468 9.219 2.239", "O 10.495 12.595 4.734", "O 3.621 8.070 1.893", "O 6.733 6.617 6.081", "O 0.201 2.072 2.149", "O 3.393 4.918 11.479", "O 0.831 4.864 5.426", "O 4.260 11.995 7.086", "O 1.254 10.998 10.874", "O 7.979 3.910 5.114", "O 10.085 8.232 7.209", "O 12.877 11.145 1.814", "O 5.074 2.140 6.219", "O 10.271 2.881 7.137", "O 6.565 11.972 10.951", "O 2.677 1.654 8.121"]}, "network_in_r²SCAN": {"percent_of_atoms_by_their_number_of_bonds": {"In": {"4": 4, "5": 64, "6": 32}, "Ga": {"4": 68, "5": 32}, "Zn": {"4": 57, "5": 36, "6": 7}, "O": {"3": 61, "4": 39}}, "bonds'_quartiles_Å": {"In–O": [2.082, 2.128, 2.193], "Ga–O": [1.843, 1.871, 1.908], "Zn–O": [1.948, 2.005, 2.12]}, "percent_of_linked_polyhedra_that_share": {"a corner": 78, "an edge": 21, "a face": 1}, "radius_of_a_cell's_widest_void_to_the_nuclei_Å": 2.7, "Bragg_strength": 0.15, "percent_of_crystal-like_atoms": 1, "mean_Bader_charges_e": {"In": 1.94, "Ga": 1.94, "Zn": 1.32, "O": -1.3}}, "edge_states_in_HSE06": {"highest_filled": {"atoms_that_it_is_spread_over": 12, "percent_on": {"In": 3, "Ga": 1, "Zn": 9, "O": 87}}, "lowest_empty": {"atoms_that_it_is_spread_over": 145, "percent_on": {"In": 27, "Ga": 14, "Zn": 7, "O": 52}}}, "warnings_on_these_values": ["permittivities: soft_polar_mode"], "values": {"gap, in eV": {"r²SCAN": 1.48, "TASK": 2.5, "HSE06": 2.6, "HISS": 3.51, "DD-PBE0": 3.57, "DD-RSH-CAM": 4.29, "G₀W₀ on r²SCAN": 3.07}, "valence edge against a reference at the O atoms, in eV": {"r²SCAN": -10.27, "TASK": -10.79, "HSE06": -11.1, "HISS": -12.11, "DD-PBE0": -11.71, "DD-RSH-CAM": -12.46}, "conduction edge against a reference at the O atoms, in eV": {"r²SCAN": -8.79, "TASK": -8.29, "HSE06": -8.5, "HISS": -8.6, "DD-PBE0": -8.14, "DD-RSH-CAM": -8.17}, "electron's effective mass, in m₀": {"r²SCAN": 0.244, "TASK": 0.3, "HSE06": 0.268}, "optical permittivity ε∞": {"r²SCAN": 3.92, "DD-PBE0": 3.52}, "ions' part of the static permittivity": {"r²SCAN": 8.5}, "density, in g/cm³": {"r²SCAN": 5.74}, "mean In–O bond, in Å": {"r²SCAN": 2.165}, "mean Ga–O bond, in Å": {"r²SCAN": 1.891}, "mean Zn–O bond, in Å": {"r²SCAN": 2.046}, "mean number of bonds of In": {"r²SCAN": 5.29}, "mean number of bonds of Ga": {"r²SCAN": 4.32}, "mean number of bonds of Zn": {"r²SCAN": 4.5}, "mean number of bonds of O": {"r²SCAN": 3.39}}, "run_times": ["single points in r²SCAN, TASK, HSE06, HISS, DD-PBE0, DD-RSH-CAM, with the search for lower states, in our DFT code (168 atoms): 190 s on one H200.", "G₀W₀ on r²SCAN, in our DFT code (168 atoms): 48 s on one H200.", "effective masses by perturbation theory, in r²SCAN, TASK and HSE06, in our DFT code (168 atoms): 27 s on one H200.", "permittivities by perturbation theory, in r²SCAN and then DD-PBE0, in our DFT code (168 atoms): 188 s on one H200."]}